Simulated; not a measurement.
{"formula": "AgSn2SeS3", "space_group": "R-3m", "property": "relaxed structure and formation energy", "method": {"name": "r²SCAN+rVV10", "program": "dft", "known_error": "On compounds with a large volume per atom in our tests, it missed measured formation enthalpies by 0.06 eV per atom and volumes by 1.7% on average. Its competing phases and elements may have used any of our builds. Put on one zero, their energies agreed within 0.13 meV per atom in nine of ten, but about one magnetic run in fifty ended in another state."}, "notes": ["A learned potential took the relaxation's first steps, and DFT finished it. No distortion of lower symmetry was looked for, except any that an order of spins or orbitals brings, so the crystal may be unstable against one.", "The values with spin–orbit coupling rest on a further run, with no atom moved. All the others leave it out.", "The hull is built from a list of measured and predicted phases of these elements, in the same method. Most of those were relaxed by a learned potential and then loosely by DFT, which in a few left the potential's cell as it was.", "In our tests the cohesive energies of 22 transition metals missed by 0.4 eV per atom on average, and a compound carries its elements' errors in proportion.", "The states at the Fermi level are averaged over about 0.1 eV.", "A label such as Sn1 counts that element's sites, in the structure's order.", "The formation energy is relative to fcc Ag, grey Sn, trigonal Se and orthorhombic S₈.", "Our list of phases has no other structure of this formula, so none was compared."], "values": {"formation_energy_eV_per_atom": -0.383, "energy_above_hull_meV_per_atom": 54, "cohesive_energy_eV_per_atom": 3.53, "band_gap_eV": 0.0, "states_at_fermi_level_per_eV_per_atom": 0.43, "unenhanced_sommerfeld_coefficient_mJ_per_K2_per_mol_of_atoms": 1.0, "density_g_per_cm3": 5.19, "volume_Å3_per_atom": 23.79, "magnetic_order": "none", "formation_energy_with_spin_orbit_eV_per_atom": -0.377, "band_gap_with_spin_orbit_eV": 0.0, "states_at_fermi_level_with_spin_orbit_per_eV_per_atom": 0.43, "dimensions_of_bonding": 3, "is_polar": false, "nearest_neighbours_Å": {"Ag–S": 2.46, "Sn–S": 2.61, "Ag–Se": 2.73}, "neighbours": {"Ag": "3 S at 2.46 Å and 1 Se at 2.73 Å [AgS₃Se tetrahedron, angles 104 to 115°]", "Sn1": "6 S at 2.74 Å [SnS₆ octahedron, angles 84 to 96°]", "Sn2": "4 S at 2.61 Å and 2 Se at 2.76 Å [SnS₄Se₂ octahedron, angles 87 to 93°]", "Se": "1 Ag at 2.73 Å and 3 Sn at 2.76 Å", "S": "1 Ag at 2.46 Å and 3 Sn (2 at 2.61 and 1 at 2.74 Å)"}, "shortest_distances_of_other_pairs_Å": {"Sn–Sn": 3.89}, "lowest_mixture_of_other_formulas": [{"formula": "SnS2", "space_group": "P-3m1", "share_of_atoms": 0.643, "formation_energy_eV_per_atom": -0.521, "structure_is_from": "the Materials Project"}, {"formula": "AgSnSe2", "space_group": "R-3m", "share_of_atoms": 0.286, "formation_energy_eV_per_atom": -0.357, "structure_is_from": "the Materials Project"}, {"formula": "Ag", "share_of_atoms": 0.071}], "energy_above_that_mixture_meV_per_atom": 54}, "structure": {"cell": {"a": 7.787, "c": 19.025}, "sites": [["Ag", "6c", 0, 0, 0.3943], ["Sn", "3a", 0, 0, 0], ["Sn", "9d", 0.5, 0, 0.5], ["Se", "6c", 0, 0, 0.2509], ["S", "18h", 0.1564, 0.8436, 0.0916]], "relaxed_in": "r²SCAN+rVV10", "before_relaxation": {"source": "a calculated one from the Alexandria database", "space_group": "R-3m", "cell": {"a": 7.854, "c": 19.709}, "sites": [["Ag", "6c", 0, 0, 0.3955], ["Sn", "3a", 0, 0, 0], ["Sn", "9d", 0.5, 0, 0.5], ["Se", "6c", 0, 0, 0.25], ["S", "18h", 0.1561, 0.8439, 0.0949]]}}, "notes_on_the_results": {"notes": ["Through its 1 Se and 3 S, Ag shares corners with 12 Sn. Through its 6 S, Sn1 shares edges with 6 Sn, and corners with 6 Ag. Through its 2 Se and 4 S, Sn2 shares edges with 6 Sn, and corners with 6 Ag.", "No lower state came from starting with parallel spins."]}, "run_times": {"relaxation_and_ground_state": ["The learned potential PET-MAD, first guess at the structure, which DFT may not use (14 atoms): 14 s on 4 vCPUs (AMD EPYC).", "r²SCAN+rVV10 single point, 2 runs (14 atoms): 13 s (5×5×5 k-mesh, light settings) and 16 s (3×3×3 k-mesh, spin-polarised) on 4 vCPUs (AMD EPYC).", "r²SCAN+rVV10 single point, 3 runs (14 atoms): from 7 s (5×5×5 k-mesh, spin-polarised, light settings) to 13 s (7×7×7 k-mesh) on 16 vCPUs (AMD EPYC), summing to 28 s.", "r²SCAN+rVV10 relaxation (14 atoms, 5×5×5 k-mesh, 9 steps): 37 s on 16 vCPUs (Intel Xeon).", "r²SCAN+rVV10 single point with band energies (14 atoms, 5×5×5 k-mesh, bands at 101 k-points): 14 s on 16 vCPUs (AMD EPYC).", "r²SCAN+rVV10 single point with density of states (14 atoms, 4×4×4 k-mesh, 8×8×8 k-mesh for the density of states): 9 s on 16 vCPUs (AMD EPYC).", "r²SCAN+rVV10+SOC single point with density of states (14 atoms, 4×4×4 k-mesh, 8×8×8 k-mesh for the density of states): 47 s on 16 vCPUs (Intel Xeon).", "Together these used 39 vCPU-minutes."]}}